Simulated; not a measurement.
{"material": "amorphous La₂Sr₂O₅ on monolayer MoS₂", "family": "amorphous insulators on monolayer channels", "design": {"channel": "MoS2", "host": "La", "guest": "Sr", "share": 0.5, "nitrogen": 0}, "what": "one periodic stack of partly crystallised La₂Sr₂O₅ and monolayer MoS₂, with two interfaces", "formula": "La24Mo12Sr24H8O64S24", "method": "A stack is periodic, with one perfect trigonal prismatic sheet of 12 formula units between the two faces of a film of the insulator. The film was melted and quenched alone by the learned potential PET-MAD, with every mass set to 25 u, and four hydrogens on each face, which extra anions balance (two H₂O in an oxide). Restraints kept it within 21 Å, the anions apart, and each hydrogen on an anion near its face. That potential, with D3's dispersion, laid the sheet on the film and set the stack's height. Then r²SCAN+rVV10 relaxed its atoms for up to about eight steps at Γ, and r²SCAN at one other k-point lined up the sheet and the film's middle by the potentials at their atoms. The insulator's edges are medians over 6 cells of the glass alone, which PET-MAD quenched and r²SCAN relaxed. They are from PBE0 with 1/ε∞ of exact exchange, in one snapshot of PET-MAD's zero-point and 300 K vibrations. The sheet is cut from the 2H crystal, as r²SCAN+rVV10 relaxes that. Its edges are the free sheet's in HSE06, each moved as spin–orbit coupling moves r²SCAN's. The code is our DFT code, but for the crystal, the spin–orbit shifts and the glass's ε∞, which are VASP's.", "check_against_measurements": {"summary": "This method failed its check, against 20 barriers for holes by photoemission on MoS₂ and WS₂ of one or more layers. A change of insulator was 1.31 eV off (root mean square), where 0.5 was allowed and predicting no change gives 1.28. The values were 1.0 eV off, and the worst, one each of TiO₂ and ZnO, 2.5 eV. Three changes of channel on silica were 0.95 eV off, against 0.57. Six conduction edges by internal photoemission were from 0.4 eV too low to 1.4 eV too high. These figures are from before hydrogen was tethered to the anions in the melt. The channel's gap, which the barrier for electrons subtracts, is unchecked, as are the density, the permittivity and the bonds.", "properties": {}}, "caveats": ["The barriers rest on the dipoles of the film's faces, which the potential and the assumed amount of hydrogen set, and the standard errors leave that out. The potential feels no long-range field, and nothing keeps a film unpolarised. So a stack's barriers are for the film's middle, between faces whose own can differ by 2 eV. An insulator that is grown on a sheet may meet it quite differently, and its screening of the sheet's gap isn't included.", "A stack has a gap if r²SCAN gives it over 0.3 eV at its one k-point. The others are averaged in, and the mean is unsound if they are the majority.", "By our own rule, a cell is partly crystallised if its cations' strongest Bragg peak is over half a perfect crystal's. Glassy ones have 0.15 to 0.4 of it, and some lie between.", "The hybrid's gaps of these glasses can miss those of real films by about 2 eV either way. Silica's is 9.9 eV against a measured 8.9 (Afanas'ev and Stesmans, 2000).", "The quick quench leaves defects in some films, such as molecules of water, or silicon with under four anions."], "this_stack": {"electron_barrier_ev": null, "hole_barrier_ev": null, "r2scan_gap_at_one_k_point_ev": 0.104}, "mean_of_all_stacks": {"electron_barrier_ev": null, "hole_barrier_ev": null, "percent_with_a_gap": 12.5}, "partly_crystallised": true, "strongest_bragg_peak_of_the_cations": 0.846, "closest_pair_across_without_hydrogen": {"atoms": "S–O", "angstrom": 2.76}, "hydrogens_on_no_anion": 0, "oxygens_with_two_or_more_hydrogens": 0, "quench_ps": 15.9, "structure_from_learned_potential": {"lattice_angstrom": [[11.0, 0.0, 0.0], [-5.5, 9.526, 0.0], [0.0, 0.0, 26.408]], "sites_fractional": [["Mo", 0.1555, 0.6599, 0.0484], ["S", 0.8187, 0.3233, 0.991], ["S", 0.8225, 0.3252, 0.1081], ["Mo", 0.3226, 0.9914, 0.0491], ["S", 0.9879, 0.6575, 0.9898], ["S", 0.989, 0.6593, 0.1073], ["Mo", 0.1551, 0.1582, 0.0474], ["S", 0.8221, 0.8251, 0.9901], ["S", 0.8227, 0.8249, 0.1074], ["Mo", 0.3188, 0.489, 0.0479], ["S", 0.9874, 0.1577, 0.9891], ["S", 0.991, 0.1606, 0.107], ["Mo", 0.4877, 0.8269, 0.0503], ["S", 0.1545, 0.4926, 0.989], ["S", 0.1542, 0.493, 0.1062], ["Mo", 0.4888, 0.3236, 0.0482], ["S", 0.1561, 0.9907, 0.9897], ["S", 0.1549, 0.9923, 0.1067], ["Mo", 0.6568, 0.6575, 0.0491], ["S", 0.3223, 0.3245, 0.9884], ["S", 0.3214, 0.3233, 0.1063], ["Mo", 0.8227, 0.9921, 0.0493], ["S", 0.4891, 0.6593, 0.9926], ["S", 0.4859, 0.6547, 0.1068], ["Mo", 0.6539, 0.1568, 0.0499], ["S", 0.3229, 0.8259, 0.9903], ["S", 0.3204, 0.8256, 0.1089], ["Mo", 0.822, 0.4917, 0.0491], ["S", 0.489, 0.1568, 0.9901], ["S", 0.4879, 0.1584, 0.1085], ["Mo", 0.9888, 0.8245, 0.0483], ["S", 0.6566, 0.4915, 0.99], ["S", 0.6544, 0.4901, 0.1077], ["Mo", 0.9884, 0.3251, 0.0482], ["S", 0.6556, 0.9907, 0.9912], ["S", 0.6567, 0.992, 0.1092], ["La", 0.8863, 0.0205, 0.559], ["O", 0.2856, 0.7274, 0.264], ["O", 0.134, 0.4692, 0.4991], ["O", 0.9116, 0.0304, 0.2143], ["O", 0.1765, 0.8636, 0.4777], ["Sr", 0.554, 0.3155, 0.6348], ["O", 0.5738, 0.026, 0.8723], ["O", 0.8151, 0.3255, 0.4329], ["La", 0.6786, 0.3221, 0.2557], ["O", 0.0583, 0.8593, 0.8543], ["La", 0.6838, 0.8713, 0.4362], ["O", 0.6729, 0.9493, 0.6076], ["Sr", 0.3078, 0.9556, 0.8637], ["O", 0.4154, 0.5074, 0.2961], ["O", 0.5619, 0.1185, 0.6882], ["Sr", 0.3404, 0.2759, 0.3356], ["Sr", 0.0908, 0.1599, 0.6862], ["O", 0.686, 0.8449, 0.8247], ["Sr", 0.0173, 0.9366, 0.3413], ["Sr", 0.6563, 0.2914, 0.8643], ["La", 0.2547, 0.8049, 0.4021], ["O", 0.7486, 0.5233, 0.8301], ["Sr", 0.8408, 0.7902, 0.2281], ["O", 0.7693, 0.7999, 0.5129], ["O", 0.2774, 0.0029, 0.6724], ["La", 0.1963, 0.9876, 0.5922], ["O", 0.5136, 0.5524, 0.8858], ["O", 0.6203, 0.3282, 0.338], ["O", 0.3742, 0.9387, 0.5782], ["O", 0.4513, 0.8002, 0.4761], ["O", 0.8766, 0.5624, 0.5179], ["La", 0.618, 0.4137, 0.4865], ["O", 0.3751, 0.5147, 0.7924], ["O", 0.9719, 0.9311, 0.6318], ["O", 0.2727, 0.0352, 0.3629], ["La", 0.0818, 0.8199, 0.7081], ["O", 0.7263, 0.2507, 0.7812], ["O", 0.691, 0.5312, 0.2476], ["La", 0.3284, 0.5323, 0.4398], ["O", 0.1363, 0.0337, 0.7531], ["O", 0.9749, 0.2628, 0.5915], ["Sr", 0.2301, 0.3608, 0.5623], ["O", 0.3204, 0.6013, 0.6087], ["La", 0.6147, 0.614, 0.7982], ["O", 0.0247, 0.7346, 0.3811], ["O", 0.7984, 0.0998, 0.4942], ["O", 0.5282, 0.6777, 0.3914], ["O", 0.7466, 0.5614, 0.4198], ["O", 0.6141, 0.5997, 0.6313], ["La", 0.2813, 0.6652, 0.7746], ["La", 0.9496, 0.9394, 0.8106], ["Sr", 0.158, 0.4607, 0.2944], ["Sr", 0.494, 0.7687, 0.8896], ["Sr", 0.2225, 0.7105, 0.5388], ["O", 0.2161, 0.4002, 0.2106], ["La", 0.428, 0.8883, 0.6577], ["Sr", 0.543, 0.6948, 0.5619], ["O", 0.5884, 0.7355, 0.2176], ["O", 0.6559, 0.2909, 0.5537], ["Sr", 0.8353, 0.0935, 0.2892], ["Sr", 0.7861, 0.1894, 0.6558], ["Sr", 0.305, 0.3338, 0.8567], ["O", 0.8871, 0.3579, 0.2966], ["Sr", 0.9787, 0.315, 0.7832], ["Sr", 0.6526, 0.5894, 0.3412], ["Sr", 0.5215, 0.7808, 0.3049], ["O", 0.2267, 0.7292, 0.699], ["O", 0.8303, 0.4443, 0.6583], ["O", 0.7771, 0.8286, 0.3116], ["O", 0.4112, 0.2014, 0.8352], ["O", 0.7449, 0.0542, 0.3782], ["O", 0.3946, 0.9405, 0.7782], ["Sr", 0.556, 0.0471, 0.5223], ["O", 0.0212, 0.5629, 0.7718], ["O", 0.8451, 0.7385, 0.7426], ["O", 0.9164, 0.3588, 0.8734], ["O", 0.239, 0.2989, 0.4153], ["La", 0.3298, 0.9753, 0.2771], ["La", 0.4009, 0.503, 0.6842], ["O", 0.8494, 0.0793, 0.7271], ["Sr", 0.9984, 0.619, 0.8604], ["La", 0.1336, 0.1395, 0.2209], ["O", 0.1126, 0.9304, 0.2551], ["O", 0.0867, 0.7437, 0.6101], ["O", 0.1549, 0.5568, 0.3816], ["La", 0.4703, 0.4822, 0.2183], ["O", 0.4408, 0.9259, 0.3473], ["O", 0.4794, 0.1754, 0.4578], ["O", 0.449, 0.476, 0.5058], ["La", 0.5953, 0.1461, 0.3883], ["La", 0.9038, 0.4915, 0.3725], ["O", 0.268, 0.7139, 0.8586], ["O", 0.0461, 0.184, 0.8447], ["O", 0.5403, 0.4044, 0.7275], ["La", 0.6324, 0.0019, 0.7756], ["Sr", 0.8427, 0.6346, 0.6009], ["O", 0.1563, 0.4003, 0.7107], ["La", 0.7848, 0.4711, 0.7439], ["La", 0.8933, 0.3554, 0.5218], ["La", 0.9276, 0.7535, 0.4639], ["O", 0.518, 0.775, 0.721], ["Sr", 0.7432, 0.8352, 0.68], ["La", 0.4011, 0.1475, 0.7477], ["O", 0.4105, 0.2268, 0.2478], ["O", 0.134, 0.1131, 0.532], ["O", 0.3156, 0.292, 0.6375], ["La", 0.229, 0.103, 0.4541], ["Sr", 0.0891, 0.5223, 0.651], ["O", 0.0964, 0.1973, 0.3032], ["O", 0.596, 0.056, 0.2505], ["O", 0.9733, 0.9793, 0.4287], ["Sr", 0.973, 0.2069, 0.42], ["H", 0.5829, 0.7871, 0.1892], ["H", 0.2699, 0.7049, 0.2284], ["H", 0.6035, 0.0298, 0.2161], ["H", 0.1817, 0.416, 0.1791], ["H", 0.579, 0.5507, 0.9095], ["H", 0.9514, 0.3545, 0.9062], ["H", 0.9916, 0.197, 0.8706], ["H", 0.6514, 0.052, 0.8951]]}, "structure_after_r2scan": {"lattice_angstrom": [[11.0, 0.0, 0.0], [-5.5, 9.526, 0.0], [0.0, 0.0, 26.408]], "sites_fractional": [["Mo", 0.1078, 0.6183, 0.0466], ["S", 0.7705, 0.2811, 0.9883], ["S", 0.7743, 0.2827, 0.1069], ["Mo", 0.2728, 0.9493, 0.0475], ["S", 0.9394, 0.6162, 0.9878], ["S", 0.9413, 0.6172, 0.1061], ["Mo", 0.1046, 0.1155, 0.0466], ["S", 0.7728, 0.7829, 0.9881], ["S", 0.7747, 0.7828, 0.1063], ["Mo", 0.2726, 0.4491, 0.0467], ["S", 0.9385, 0.1145, 0.9871], ["S", 0.9406, 0.1177, 0.1066], ["Mo", 0.4389, 0.7828, 0.0487], ["S", 0.1068, 0.4499, 0.9876], ["S", 0.1047, 0.4495, 0.1046], ["Mo", 0.4409, 0.2822, 0.0469], ["S", 0.1066, 0.9495, 0.9876], ["S", 0.1058, 0.9504, 0.1065], ["Mo", 0.6071, 0.6153, 0.0476], ["S", 0.2736, 0.2822, 0.9875], ["S", 0.2739, 0.2826, 0.1052], ["Mo", 0.7755, 0.9506, 0.048], ["S", 0.4405, 0.6172, 0.9897], ["S", 0.4381, 0.6135, 0.1065], ["Mo", 0.6061, 0.116, 0.0481], ["S", 0.2753, 0.7846, 0.988], ["S", 0.2717, 0.7829, 0.1071], ["Mo", 0.7737, 0.4491, 0.0476], ["S", 0.4404, 0.1151, 0.9881], ["S", 0.4391, 0.1159, 0.1068], ["Mo", 0.9406, 0.7836, 0.0468], ["S", 0.6084, 0.4494, 0.9884], ["S", 0.607, 0.4478, 0.1066], ["Mo", 0.9387, 0.2808, 0.0462], ["S", 0.6072, 0.9488, 0.9899], ["S", 0.6077, 0.9502, 0.1075], ["La", 0.9006, 0.0339, 0.5589], ["O", 0.3005, 0.7414, 0.263], ["O", 0.1499, 0.4805, 0.4995], ["O", 0.9209, 0.0425, 0.2074], ["O", 0.1942, 0.8825, 0.4796], ["Sr", 0.5682, 0.3314, 0.6354], ["O", 0.579, 0.0228, 0.8744], ["O", 0.8304, 0.3415, 0.4337], ["La", 0.6953, 0.3376, 0.2569], ["O", 0.0667, 0.8717, 0.8633], ["La", 0.6979, 0.8847, 0.4363], ["O", 0.6905, 0.9621, 0.6095], ["Sr", 0.3188, 0.9636, 0.8634], ["O", 0.4319, 0.523, 0.2947], ["O", 0.5754, 0.1329, 0.6909], ["Sr", 0.3571, 0.291, 0.3349], ["Sr", 0.1073, 0.1735, 0.6868], ["O", 0.7069, 0.8604, 0.8265], ["Sr", 0.0317, 0.9511, 0.3417], ["Sr", 0.667, 0.2939, 0.8651], ["La", 0.2747, 0.8215, 0.404], ["O", 0.7545, 0.5294, 0.8341], ["Sr", 0.855, 0.8026, 0.2268], ["O", 0.7826, 0.8131, 0.5131], ["O", 0.2904, 0.0176, 0.6724], ["La", 0.2113, 0.999, 0.5911], ["O", 0.5425, 0.5562, 0.8926], ["O", 0.6272, 0.3428, 0.3363], ["O", 0.3897, 0.9485, 0.579], ["O", 0.4618, 0.8098, 0.4762], ["O", 0.8927, 0.5761, 0.5181], ["La", 0.6364, 0.4282, 0.4862], ["O", 0.3951, 0.5576, 0.8091], ["O", 0.9874, 0.9375, 0.6335], ["O", 0.2882, 0.0503, 0.3597], ["La", 0.0911, 0.8323, 0.7063], ["O", 0.7412, 0.2595, 0.7844], ["O", 0.7072, 0.5466, 0.2442], ["La", 0.3445, 0.5449, 0.44], ["O", 0.149, 0.0456, 0.7554], ["O", 0.9905, 0.2768, 0.5938], ["Sr", 0.2456, 0.3735, 0.5625], ["O", 0.3361, 0.6122, 0.6097], ["La", 0.6302, 0.6275, 0.798], ["O", 0.0451, 0.7539, 0.3811], ["O", 0.8097, 0.1117, 0.4947], ["O", 0.5449, 0.6926, 0.3898], ["O", 0.765, 0.5788, 0.4191], ["O", 0.6298, 0.6107, 0.631], ["La", 0.2846, 0.676, 0.7755], ["La", 0.9648, 0.9534, 0.8139], ["Sr", 0.1743, 0.4752, 0.2951], ["Sr", 0.492, 0.7523, 0.8836], ["Sr", 0.2375, 0.7218, 0.5386], ["O", 0.2281, 0.4148, 0.2087], ["La", 0.4399, 0.8996, 0.6588], ["Sr", 0.5584, 0.708, 0.5614], ["O", 0.5984, 0.748, 0.2115], ["O", 0.67, 0.3044, 0.5553], ["Sr", 0.8501, 0.1067, 0.2879], ["Sr", 0.7975, 0.2004, 0.656], ["Sr", 0.3246, 0.3464, 0.8574], ["O", 0.901, 0.3712, 0.297], ["Sr", 0.9921, 0.3234, 0.7857], ["Sr", 0.6696, 0.6045, 0.3408], ["Sr", 0.5366, 0.7944, 0.3045], ["O", 0.2346, 0.7363, 0.6987], ["O", 0.8435, 0.4569, 0.6603], ["O", 0.7928, 0.8452, 0.3075], ["O", 0.4248, 0.2092, 0.8374], ["O", 0.7659, 0.0702, 0.377], ["O", 0.4016, 0.9448, 0.7784], ["Sr", 0.5686, 0.0611, 0.5221], ["O", 0.0286, 0.5676, 0.775], ["O", 0.8587, 0.7509, 0.7462], ["O", 0.9235, 0.3678, 0.8793], ["O", 0.2508, 0.3118, 0.4126], ["La", 0.3433, 0.9866, 0.2796], ["La", 0.4176, 0.5218, 0.6827], ["O", 0.8644, 0.0929, 0.7286], ["Sr", 0.0031, 0.6279, 0.8617], ["La", 0.1504, 0.1514, 0.2202], ["O", 0.1248, 0.9442, 0.2532], ["O", 0.1026, 0.7519, 0.611], ["O", 0.1728, 0.5734, 0.3813], ["La", 0.4837, 0.4951, 0.2179], ["O", 0.4588, 0.9387, 0.3479], ["O", 0.4959, 0.1869, 0.4568], ["O", 0.4634, 0.4868, 0.5052], ["La", 0.6169, 0.1638, 0.388], ["La", 0.9261, 0.5111, 0.3739], ["O", 0.2663, 0.7198, 0.8627], ["O", 0.0637, 0.1997, 0.8498], ["O", 0.5497, 0.4223, 0.7322], ["La", 0.6444, 0.0099, 0.776], ["Sr", 0.8575, 0.645, 0.601], ["O", 0.1769, 0.4173, 0.7157], ["La", 0.7955, 0.4774, 0.7456], ["La", 0.9088, 0.3686, 0.5226], ["La", 0.9449, 0.7701, 0.4648], ["O", 0.5315, 0.7803, 0.722], ["Sr", 0.7601, 0.8491, 0.6808], ["La", 0.4119, 0.1571, 0.7481], ["O", 0.4182, 0.2461, 0.2441], ["O", 0.1494, 0.128, 0.5326], ["O", 0.3309, 0.307, 0.6386], ["La", 0.2462, 0.1213, 0.4546], ["Sr", 0.1013, 0.5287, 0.6512], ["O", 0.1097, 0.2071, 0.2993], ["O", 0.6085, 0.0707, 0.2499], ["O", 0.9889, 0.9943, 0.4289], ["Sr", 0.9873, 0.221, 0.4214], ["H", 0.6109, 0.8241, 0.1902], ["H", 0.2926, 0.7204, 0.2272], ["H", 0.6133, 0.0441, 0.2154], ["H", 0.1845, 0.4355, 0.181], ["H", 0.6267, 0.5511, 0.8979], ["H", 0.9829, 0.3745, 0.9072], ["H", 0.0057, 0.2111, 0.8747], ["H", 0.6663, 0.043, 0.8901]]}, "definitions": "The barrier for holes is the channel's valence edge less the insulator's, and that for electrons is the insulator's conduction edge less the channel's. By our own rule, the glass's valence edge passes over one filled level for every 20 anions, which in oxides usually puts it 0.2 to 0.7 eV under the highest, and with nitrogen can put it further. Its conduction edge passes over up to as many empty levels that are spread over fewer than ten atoms.", "notes_on_the_results": {"why_null": "Most of this design's stacks have no gap, so charge can cross their interfaces and pin the line-up. The mean barriers are left null, as are those of each stack with no gap."}, "run_times": ["r²SCAN and HSE06 on the channel in our DFT code, 2 runs (3 to 12 atoms): 8 to 30 s each on 16 vCPUs (AMD EPYC, Intel Xeon).", "melt, quench and vibrations of the glass with PET-MAD, 6 runs (99 atoms): 923 to 1,396 s each on 4 vCPUs (AMD EPYC, Intel Xeon).", "r²SCAN relaxation of the glass in our DFT code, 6 runs (99 atoms): 155 to 805 s each on 16 vCPUs (AMD EPYC, Intel Xeon).", "levels of the glass in our DFT code, once with HSE06 and twice with dielectric-dependent PBE0, 6 runs (99 atoms): 366 to 593 s each on 16 vCPUs (AMD EPYC).", "melt and quench of the film with PET-MAD, 16 runs (120 atoms): 720 to 1,402 s each on 4 vCPUs (AMD EPYC, Intel Xeon).", "relaxation of the sheet on the film with PET-MAD and D3, 16 runs (156 atoms): 242 to 757 s each on 4 vCPUs (AMD EPYC, Intel Xeon).", "r²SCAN+rVV10 relaxation of the stack in our DFT code, 16 runs (156 atoms): 91 to 302 s each on 16 vCPUs (AMD EPYC)."]}